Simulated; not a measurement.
{"formula": "SrMn(PO4)2", "space_group": "P-3", "property": "band gap and magnetic moments under pressure", "method": {"name": "r²SCAN+U (U = 1.7 eV on Mn), from cells of slightly less and more volume with the shape and atoms relaxed, at 0 K", "program": "dft", "known_error": "In our tests of r²SCAN on nine mostly stiff crystals without moments, the gap's dE/d ln V was on average 1.0 eV from the measured one and its dE/dP 7 meV per GPa, though a soft crystal's error per GPa can be many times that, and those tests say nothing of a magnet's slopes."}, "notes": ["The remaining notes are on the crystal's structure and ground state.", "In our tests on oxides, the gap in r²SCAN with a U missed measured ones by 0.5 eV on average, and was about as often too wide as too narrow.", "r²SCAN+U can choose the wrong magnetic order, or give one to a crystal that really has none."], "caution": "The crystal's structure or ground state is in some doubt; see the notes after the results.", "structure": {"cell": {"a": 4.75, "c": 7.247}, "sites": [["Sr", "1a", 0, 0, 0], ["Mn", "1b", 0, 0, 0.5], ["P", "2d", "1/3", "2/3", 0.2756], ["O", "2d", "1/3", "2/3", 0.067], ["O", "6g", 0.0504, 0.3358, 0.3415]], "relaxed_in": "r²SCAN+U (U = 1.7 eV on Mn)", "starting_structure": "a calculated one from the Alexandria database"}, "values": {"gap_slope_with_pressure_meV_per_GPa": 22.2, "gap_slope_with_log_volume_eV": -1.43, "least_direct_gap_slope_with_log_volume_eV": -1.67, "log_moment_slope_with_log_volume": 0.16, "hydrostatic_bulk_modulus_GPa": 64.4}, "ground_state": {"method": "r²SCAN+U", "program": "dft", "energy_above_hull_meV_per_atom": 16, "band_gap_eV": 2.36, "magnetic_order": "ferromagnetic", "kind_of_order_is_decided_in_this_method": false}, "notes_on_the_results": {"notes": ["With 2% less and more volume (steps of 0.02 in ln V), and the shape and atoms relaxed, in the same magnetic order, the pressure changes by +1.35 and −1.22 GPa, which is a bulk modulus of 64.4 GPa. Each 1% of volume changes a by 0.26% and c by 0.48%.", "The r²SCAN+U gap changes by +29 meV when squeezed and by −28 meV when stretched, so dE/d ln V is −1.43 eV and dE/dP is 22.2 meV per GPa.", "The least direct gap changes by +34 meV when squeezed and by −33 meV when stretched, so its dE/d ln V is −1.67 eV and its dE/dP is 26.0 meV per GPa.", "The integral of the spin density's size, which is 0.29 μB per atom, changes by −0.32% when squeezed and by +0.31% when stretched, so d ln m/d ln V is 0.16. The net moment doesn't change.", "The remaining notes are on the crystal's structure and ground state.", "The crystal lies 16 meV per atom above another structure of this formula, one from OQMD in space group C2/m.", "The magnetic order is undecided, since the lowest states are too close to rank with confidence."]}, "run_times": {"this_property": ["r²SCAN+U relaxation in a fixed cell, 5 runs (12 atoms, 294 k-points, spin-polarised): from 8 s (1 step) to 21 s (5 steps) on 16 vCPUs (AMD EPYC), summing to 68 s.", "r²SCAN+U single point with band energies, 3 runs (12 atoms, 294 k-points, bands at 36 k-points, spin-polarised): 9 to 11 s each on 16 vCPUs (AMD EPYC), summing to 30 s.", "Together these used 26 vCPU-minutes."]}}